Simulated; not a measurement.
{"formula": "HgPdP2O7", "space_group": "C2/c", "property": "band gap under pressure", "method": {"name": "r²SCAN, from cells of slightly less and more volume with the shape and atoms relaxed, at 0 K", "program": "dft", "known_error": "In our tests of r²SCAN on nine mostly stiff crystals without moments, the gap's dE/d ln V was on average 1.0 eV from the measured one and its dE/dP 7 meV per GPa, though a soft crystal's error per GPa can be many times that."}, "notes": ["The slopes leave out spin–orbit coupling, which can change them.", "The remaining notes are on the crystal's structure and ground state.", "In our tests on compounds of Rh, Ir, Pd, Pt or Au with oxygen or a halogen, the gap in r²SCAN was typically 30 to 50% narrower than HSE06's, which may itself be too wide."], "caution": "Some of these results are doubtful; see the notes after them.", "values": {"gap_slope_with_pressure_meV_per_GPa": null, "gap_slope_with_log_volume_eV": null, "least_direct_gap_slope_with_log_volume_eV": -1.11, "hydrostatic_bulk_modulus_GPa": 30.9}, "structure": {"cell": {"a": 14.308, "b": 4.903, "c": 8.886, "beta": 101.24}, "sites": [["Hg", "4c", 0.25, 0.25, 0], ["Pd", "4a", 0, 0, 0], ["P", "8f", 0.1011, 0.3649, 0.2761], ["O", "4e", 0, 0.5208, 0.25], ["O", "8f", 0.1047, 0.2212, 0.1247], ["O", "8f", 0.1069, 0.178, 0.4143], ["O", "8f", 0.1782, 0.4181, 0.7976]], "relaxed_in": "r²SCAN", "starting_structure": "a calculated one from the Materials Project"}, "ground_state": {"method": "r²SCAN", "program": "dft", "energy_above_hull_meV_per_atom": 0, "band_gap_eV": 1.76, "band_gap_with_spin_orbit_eV": 1.69, "magnetic_order": "none"}, "notes_on_the_results": {"notes": ["With 2% less and more volume (steps of 0.02 in ln V), and the shape and atoms relaxed, the pressure changes by +0.64 and −0.59 GPa, which is a bulk modulus of 30.9 GPa. Each 1% of volume changes a by 0.10%, b by 0.86% and c by 0.14%, and the angles too.", "The r²SCAN gap changes by −2 meV when squeezed and by −10 meV when stretched. Those make no single slope, as the top of the valence bands moves to another k-point when stretched. The squeezed side alone gives a dE/d ln V of 0.10 eV and the stretched side −0.51, and neither counts as a result.", "The least direct gap changes by +21 meV when squeezed and by −23 meV when stretched, so its dE/d ln V is −1.11 eV and its dE/dP is 35.7 meV per GPa."]}, "run_times": {"this_property": ["r²SCAN relaxation in a fixed cell, 7 runs (22 atoms, 120 k-points): from 19 s (3 steps) to 40 s (7 steps) on 16 vCPUs (AMD EPYC), summing to 3.4 min.", "r²SCAN single point with band energies, 3 runs (22 atoms, 36 k-points, bands at 52 k-points): 7 to 11 s each on 16 vCPUs (AMD EPYC), summing to 28 s.", "Together these used 61 vCPU-minutes."]}}